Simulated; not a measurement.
{"formula": "Ir3Si", "space_group": "I4/mcm", "property": "relaxed structure and formation energy", "method": {"name": "r²SCAN", "program": "our DFT code", "known_error": "On alloys and other crystals with few anions or none in our tests, it missed measured formation enthalpies by 0.05 eV per atom and volumes by 1.5% on average."}, "notes": ["A learned potential took the relaxation's first steps, and DFT finished it. No distortion of lower symmetry was looked for, except any that an order of spins or orbitals brings, so the crystal may be unstable against one.", "The values with spin–orbit coupling rest on a further run, with no atom moved. All the others leave it out. In our tests on six compounds, our DFT code and VASP differed by 0.01 eV per atom on average in the coupling's effect on the formation energy.", "The hull is built from a list of measured and predicted phases of these elements, in the same method. Most of those were relaxed by a learned potential and then loosely by DFT, which in a few left the potential's cell as it was.", "In our tests the cohesive energies of 22 transition metals missed by 0.4 eV per atom on average, and a compound carries its elements' errors in proportion.", "The states at the Fermi level are averaged over about 0.1 eV.", "A label such as Ir1 counts that element's sites, in the structure's order.", "The formation energy is relative to fcc Ir and diamond Si.", "Our list of phases has no other structure of this formula, so none was compared."], "values": {"formation_energy_eV_per_atom": -0.396, "energy_above_hull_meV_per_atom": 29, "cohesive_energy_eV_per_atom": 6.91, "band_gap_eV": 0.0, "states_at_fermi_level_per_eV_per_atom": 0.58, "unenhanced_sommerfeld_coefficient_mJ_per_K2_per_mol_of_atoms": 1.36, "density_g_per_cm3": 18.31, "volume_Å3_per_atom": 13.71, "magnetic_order": "none", "formation_energy_with_spin_orbit_eV_per_atom": -0.376, "band_gap_with_spin_orbit_eV": 0.0, "states_at_fermi_level_with_spin_orbit_per_eV_per_atom": 0.58, "dimensions_of_bonding": 3, "is_polar": false, "nearest_neighbours_Å": {"Ir–Si": 2.42}, "neighbours": {"Ir1": "4 Si at 2.62 Å and 8 Ir at 2.77 Å [distorted cuboctahedron]", "Ir2": "2 Si at 2.42 Å (111° apart) and 9 Ir (4 at 2.71, 1 at 2.73 and 4 at 2.77 Å)", "Si": "8 Ir (4 at 2.42 and 4 at 2.62 Å)"}, "shortest_distances_of_other_pairs_Å": {"Si–Si": 3.71}, "lowest_mixture_of_other_formulas": [{"formula": "Ir3Si2", "space_group": "P-3m1", "share_of_atoms": 0.625, "formation_energy_eV_per_atom": -0.68, "structure_is_by_analogy": true}, {"formula": "Ir", "share_of_atoms": 0.375}], "energy_above_that_mixture_meV_per_atom": 29}, "measured": ["The measured hardness is 11.5 GPa, a Vickers hardness, under 0.1 N, by microindentation, on an Ir/SiC diffusion couple (Golosov, thesis, 2025).", "Measured: density 18.52 g/cm³ (SeTl type).", "Measured: formation enthalpy -36.7 kcal/mol (298 K)."], "structure": {"cell": {"a": 5.244, "c": 7.978}, "sites": [["Ir", "4a", 0, 0, 0.25], ["Ir", "8h", 0.184, 0.684, 0], ["Si", "4b", 0, 0.5, 0.25]], "relaxed_in": "r²SCAN", "before_relaxation": {"source": "a calculated one from the Materials Project", "space_group": "I4/mcm", "cell": {"a": 5.254, "c": 7.991}, "sites": [["Ir", "4a", 0, 0, 0.25], ["Ir", "8h", 0.184, 0.684, 0], ["Si", "4b", 0, 0.5, 0.25]]}}, "notes_on_the_results": {"notes": ["The relaxed crystal is itself among the listed phases, one from the Materials Project, and the Materials Project or the COD lists a sample in its space group.", "No lower state came from starting with parallel spins."]}, "run_times": {"relaxation_and_ground_state": ["Our DFT code, r²SCAN single point, 5 runs (8 atoms): from 3 s (7×7×7 k-mesh, light settings) to 16 s (7×7×7 k-mesh, spin-polarised, light settings) on 4 vCPUs (AMD EPYC), summing to 41 s.", "Our DFT code, r²SCAN relaxation (8 atoms, 7×7×7 k-mesh, 6 steps): 16 s on 4 vCPUs (AMD EPYC).", "Our DFT code, r²SCAN single point with band energies (8 atoms, 432 k-points, bands at 200 k-points): 19 s on 4 vCPUs (AMD EPYC).", "Our DFT code, r²SCAN single point with density of states (8 atoms, 6×6×6 k-mesh, 12×12×12 k-mesh for the density of states): 8 s on 4 vCPUs (AMD EPYC).", "Our DFT code, r²SCAN+SOC single point with density of states (8 atoms, 6×6×6 k-mesh, 12×12×12 k-mesh for the density of states): 57 s on 16 vCPUs (Intel Xeon).", "Together these used 21 vCPU-minutes."]}}